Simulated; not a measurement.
{"formula": "NaCuIn2Se4", "space_group": "I-4", "property": "electric field gradients and quadrupole couplings", "method": {"name": "r²SCAN+rVV10", "program": "dft", "known_error": "In our tests on 74 crystals, 83 quadrupole couplings of various elements lay typically 10% from the measured ones, and within 25% four times in five, though small ones can be far off."}, "notes": ["The gradients are for atoms at rest. Vzz is the tensor's principal value of largest size. A coupling is the size of eQVzz/h, for the isotope's tabulated quadrupole moment Q (Stone, IAEA, INDC(NDS)-0833, 2021). A site's number counts its element's sites in the structure's order.", "Spin–orbit coupling is left out, which can move the gradients at and beside In. In our tests it moved some heavy elements' by next to nothing, and Bi's in Bi₂Se₃ by over half.", "The remaining notes are on the crystal's structure and ground state.", "r²SCAN+rVV10 puts Cu's and Ag's filled d levels too high, so such a compound's gap is typically 0.6 to 1.1 eV too narrow, and can close."], "structure": {"cell": {"a": 6.039, "c": 11.804}, "sites": [["Na", "2a", 0, 0, 0], ["Cu", "2c", 0, 0.5, 0.25], ["In", "2b", 0, 0, 0.5], ["In", "2d", 0, 0.5, 0.75], ["Se", "8g", 0.2261, 0.2518, 0.364]], "relaxed_in": "r²SCAN+rVV10", "starting_structure": "a calculated one from the Open Quantum Materials Database"}, "values": {"sites": {"Na": {"Vzz_1e21_V_per_m2": 0.022, "asymmetry": 0.0, "isotope": "23Na", "quadrupole_coupling_size_MHz": 0.055, "highest_NQR_line_MHz": 0.028}, "Cu": {"Vzz_1e21_V_per_m2": 1.87, "asymmetry": 0.0, "Vzz_axis": "along c", "isotope": "63Cu", "quadrupole_coupling_size_MHz": 9.95, "highest_NQR_line_MHz": 4.98}, "In1": {"Vzz_1e21_V_per_m2": -3.98, "asymmetry": 0.0, "isotope": "115In", "quadrupole_coupling_size_MHz": 74.3, "highest_NQR_line_MHz": 12.4}, "In2": {"Vzz_1e21_V_per_m2": 3.9, "asymmetry": 0.0, "isotope": "115In", "quadrupole_coupling_size_MHz": 72.8, "highest_NQR_line_MHz": 12.1}, "Se": {"Vzz_1e21_V_per_m2": -24.6, "asymmetry": 0.45}}}, "ground_state": {"method": "r²SCAN+rVV10", "program": "dft", "energy_above_hull_meV_per_atom": 56, "magnetic_order": "none"}, "notes_on_the_results": {"notes": ["By Löwdin's projections, Cu's d orbitals hold 9.83 electrons, and dxy + dx²−y² − (dxz + dyz)/2 − dz² is +0.01, with z along the axis of Vzz. These counts move charge from anions to cations, so they compare only between sites with like neighbours, and to about 0.03 electron. A positive imbalance makes Vzz more positive, but uneven p orbitals, which aren't counted, often outweigh it."]}, "run_times": {"this_property": ["r²SCAN+rVV10 single point with electric field gradients (8 atoms, 200 k-points): 53 s on 4 vCPUs (Intel Xeon).", "r²SCAN+rVV10 single point (8 atoms, 200 k-points): 72 s on 4 vCPUs (Intel Xeon).", "Together these used 8.3 vCPU-minutes."]}}